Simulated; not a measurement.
{"formula": "La2Ni4GeAs3", "space_group": "P-4m2", "property": "plasma frequency and Fermi velocity", "method": {"name": "r²SCAN", "program": "The DFT code and BoltzTraP2 26.3.1", "known_error": "In our tests on 28 metals, its plasma frequencies missed the measured ones by 13% in the median and were mostly too high, most of all in the magnets Fe and FeSn, at 1.7 and 2.6 times the measured."}, "notes": ["BoltzTraP2 interpolated the bands from 1904 irreducible k-points. The sums over the Fermi surface are at 300 K, without spin–orbit coupling. The plasma frequency is Drude's, unscreened. All electrons are taken to have one mean free path λ, which isn't calculated. Correlations that make electrons heavier are left out."], "values": {"plasma_frequency_eV": 3.67, "rms_fermi_velocity_1e5_m_per_s": 4.04, "resistivity_times_mean_free_path_1e-16_ohm_m2": 15.7, "lowest_plasma_frequency_eV": 2.72, "highest_plasma_frequency_eV": 4.06, "resistivity_times_mean_free_path_along_best_axis_1e-16_ohm_m2": 12.9, "resistivity_times_mean_free_path_along_worst_axis_1e-16_ohm_m2": 27.4}, "structure": {"cell": {"a": 4.198, "c": 9.619}, "sites": [["La", "2g", 0, 0.5, 0.2466], ["Ni", "1a", 0, 0, 0], ["Ni", "1b", 0.5, 0.5, 0], ["Ni", "2g", 0, 0.5, 0.6204], ["Ge", "1c", 0.5, 0.5, 0.5], ["As", "1d", 0, 0, 0.5], ["As", "2g", 0, 0.5, 0.8721]], "relaxed_in": "r²SCAN", "starting_structure": "a calculated one from the Alexandria database"}, "ground_state": {"method": "r²SCAN", "program": "dft", "energy_above_hull_meV_per_atom": 23, "magnetic_order": "none"}, "notes_on_the_results": {"notes": ["The plasma frequency is 4.06 eV in the ab plane and 2.72 along c, with a root mean square of 3.67. On their own k-mesh, these sums have 0.54 states per eV and atom at the Fermi level.", "The resistivity times λ is 12.9 × 10⁻¹⁶ Ω m² in the ab plane and 27.4 along c, with a harmonic mean of 15.7."]}, "run_times": {"this_property": ["r²SCAN single point with band energies (10 atoms, 256 k-points, bands at 56 k-points): 24 s on 4 vCPUs (AMD EPYC).", "r²SCAN single point with band energies, 9 runs (10 atoms, 256 k-points): from 15 s (bands at 126 k-points) to 56 s (bands at 952 k-points) on 16 vCPUs (AMD EPYC), summing to 4.9 min.", "BoltzTraP2, band interpolation and Boltzmann transport, 5 runs (10 atoms, 5 bands): from 4 s (56 irreducible k-points) to 26 s (1,904 irreducible k-points) on 4 vCPUs (AMD EPYC), summing to 46 s.", "Together these used 83 vCPU-minutes."]}}